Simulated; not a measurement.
{"formula": "Zr6PtBi2", "space_group": "P-62m", "property": "optical response and colour of a metal", "method": {"name": "r²SCAN", "program": "dft", "known_error": "In our tests on 21 metals, its reflectance near 633 nm missed the measured one by 4 percentage points in the median, but by 19 to 28 in copper, TiN and AuAl₂, and in an earlier test by 38 in VN."}, "notes": ["The spectrum is that of independent particles, without local fields or spin–orbit coupling. The free electrons' damping isn't calculated, but taken as 0.1 eV. The transitions between bands are smeared by 0.1 eV, and their lifetimes, which would smooth peaks and dips, are left out.", "A reflectance is a flat surface's at normal incidence, and the colour is that of its mirror reflection in daylight. They and ε are means over polarisations. The film is free-standing and has that mean ε, and the sunlight is AM1.5G. The sphere is far smaller than the wavelength, and a value for a range is a mean over photon energy.", "The lowest plasmon is taken as the first energy at which ε₁ rises through zero with an ε₂ under 2, or under 5 if that zero is sharp. The strongest peak of energy loss can lie far higher. Over 8 eV ε₁ often grazes zero, so the plasmon can be many eV wide, and another zero could have counted. Its energy hasn't been tested against measurement."], "values": {"unscreened_plasma_energy_of_free_electrons_eV": 3.17, "least_unscreened_plasma_energy_over_polarisations_eV": 1.76, "polarisation_of_plasmon_and_onset": "along c", "lowest_plasmon_eV": 16.63, "interband_onset_eV": null, "reflectance_percent": {"450 nm": 48, "550 nm": 53, "633 nm": 55, "650 nm": 55}, "permittivity_at_633_nm": {"ε1": 0.56, "ε2": 22}, "interband_ε2": {"0.5 eV": 45, "0.75 eV": 34, "1 eV": 30, "1.25 eV": 31, "1.5 eV": 33, "2 eV": 21, "3 eV": 13, "5 eV": 9.9}, "colour_CIELAB": {"L*": 78, "a*": 0, "b*": 5, "C*": 5}, "sunlight_absorbed_by_an_opaque_piece_percent": 44, "daylight_through_a_10_nm_film_percent": 24, "width_of_hyperbolic_range_eV": 0.0, "absorption_of_a_small_sphere_in_water_um2_per_um3": {"400 to 700 nm": 15, "700 to 1350 nm": 4.3}, "mean_interband_ε2_from_800_to_2500_nm": 34}, "structure": {"cell": {"a": 7.95, "c": 3.746}, "sites": [["Zr", "3f", 0.4003, 0, 0], ["Zr", "3g", 0.7538, 0, 0.5], ["Pt", "1a", 0, 0, 0], ["Bi", "2d", "1/3", "2/3", 0.5]], "relaxed_in": "r²SCAN", "starting_structure": "a calculated one, made by putting other elements into a structure from the Materials Project or the Crystallography Open Database and relaxing it with the learned potential PET-OMat"}, "ground_state": {"method": "r²SCAN", "program": "dft", "energy_above_hull_meV_per_atom": 0, "magnetic_order": "none"}, "notes_on_the_results": {"notes": ["The free electrons' plasma energy is 3.17 eV (1.8 across c and 4.9 along c). The plasmon is given for light polarised along c, where the crystal conducts best. That polarisation's ε₁ first rises through zero at 0.99 eV, but with an ε₂ of 24 that is too damped to count as a plasmon. The lowest zero that is sharp, or has little loss, is the plasmon at 16.63 eV.", "For light polarised along c, the ε₂ of the transitions between bands is already over 1 at 0.3 eV, the lowest energy that is looked at, so no onset is given. A clear window, in which it stays under 1 just above the plasmon, is looked for only where the plasmon lies under 5 eV.", "At 633 nm, by axis, ε is 4.1 + 22i across c and −6.6 + 21i along c. Depending on the polarisation, it reflects 53% across c and 61% along c, a contrast of 9 points by the unrounded values.", "The absorption of a small sphere of it in water has no strong, clear peak between 0.5 and 5 eV, but rises to 53 μm² per μm³ by 5 eV. The sphere's plasmon needs ε₁ near −3.5 and a small ε₂.", "From 1.50 eV to 3.12 eV, ε₁ is negative for one polarisation and positive for another, and that is the widest of several such stretches. But to count as hyperbolic it has to be larger in size than ε₂ in both, and no such range is 0.05 eV wide. Within that stretch it comes nearest at 1.92 eV, where ε is 4.3 + 22i across c and −6.3 + 22i along c."]}, "run_times": {"this_property": ["r²SCAN single point with independent-particle optics (9 atoms, 432 k-points, 155 bands, k·p interpolation between the k-points): 1.7 min on 4 vCPUs (AMD EPYC)."]}}